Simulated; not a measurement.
{"formula": "Rb3NbPo2Se2", "space_group": "Fmm2", "property": "refractive index and optical absorption", "method": {"name": "r²SCAN with spin–orbit coupling, by independent particles, with the shift that would give HSE06's gap without the coupling, and without excitons, local fields or phonons", "program": "dft", "known_error": "In our tests it missed 15 measured gaps of compounds of Tl, Pb or Bi by 0.4 eV on average, mostly too low, and eight refractive indices were 4% too high."}, "notes": ["Each transition is smeared by 0.1 eV, which limits how well an onset is placed.", "The remaining notes are on the crystal's structure and ground state.", "Nearly all the compounds of Po from which the hull is built are copies of like elements' compounds, so a missing competing phase is likelier than usual.", "Without spin–orbit coupling, the gap in r²SCAN+rVV10 of a compound of Pb, Bi or Po can be far wider than the real one, as it is in PbTe and Bi₂Te₃.", "With spin–orbit coupling a gap in r²SCAN+rVV10 is usually too narrow, so it needn't be nearer the real one than the gap without."], "values": {"refractive_index_at_long_wavelengths": 2.36, "electronic_permittivity": 5.57, "refractive_index_at_589_nm": 2.74, "refractive_index_at_589_nm_by_polarisation": {"along a": 2.63, "along b": 2.71, "along c": 2.9}, "birefringence_at_long_wavelengths": 0.193, "birefringence_at_589_nm": 0.273, "abbe_number": null, "onset_of_direct_absorption_at_1_per_μm_eV": 1.53, "onset_above_band_gap_eV": 0.03, "onset_of_direct_absorption_at_10_per_μm_eV": 2.16, "direct_absorption_at_589_nm_per_μm": 9.0, "efficiency_of_an_ideal_solar_cell_0.5_μm_thick_by_direct_absorption_percent": 30.4}, "structure": {"cell": {"a": 11.376, "b": 12.761, "c": 8.859}, "sites": [["Rb", "4a", 0, 0, 0], ["Rb", "8b", 0.25, 0.25, 0.0956], ["Nb", "4a", 0, 0, 0.5211], ["Po", "8c", 0, 0.1781, 0.3478], ["Se", "8d", 0.1704, 0, 0.6772]], "relaxed_in": "r²SCAN+rVV10", "starting_structure": "a guess, made by putting other elements into another crystal's structure, with its cell estimated from like compounds, by learned potentials and a fit to DFT's volumes"}, "ground_state": {"method": "r²SCAN+rVV10", "program": "dft", "energy_above_hull_meV_per_atom": 59, "magnetic_order": "none"}, "notes_on_the_results": {"notes": ["Every transition is moved up by 0.39 eV, which without the coupling would make the least direct gap 1.83 eV, as in HSE06. The coupling narrows r²SCAN's least direct gap by 0.32 eV, to 1.12 eV, which the shift makes 1.51 eV. It narrows r²SCAN's band gap by 0.32 eV, and the same change turns the 1.83 eV in HSE06 into 1.50 eV.", "Some polarisation reaches 1 per μm at 1.51 eV, and at 1.76 eV all of them do, a spread of 0.25 eV. By axis, it is first reached at 1.76 eV along a, 1.51 eV along b and 1.68 eV along c.", "Up to 9 eV, the mean ε₂, smoothed by 0.1 eV, has peaks of 5.3 at 3.6 eV and 5.4 at 5.7 eV.", "Light of 589 nm lies above the direct gap, so the index there is the real part of a complex one, which we haven't tested and which can change fast with the wavelength. The mean index doesn't rise from 656 nm to 486, where it is 2.75 and 2.53, so it has no Abbe number.", "Sunlight (AM1.5G) offers 28.8 mA/cm² above the band gap of 1.50 eV, of which a film 500 nm thick on a mirror, with no reflection at its front, absorbs 27.4. With only the radiative loss of a perfect absorber with that gap, a film's efficiency would be 30.4%.", "Without the coupling, by the same functional and shift, absorption would reach 1 per μm at 1.85 eV, which is 0.02 eV above its band gap of 1.83 eV; the spread between polarisations would be 0.38 eV; at 589 nm the absorption would be 4.0 per μm and the index 2.79; a film's efficiency would be 25.1%."]}, "run_times": {"this_property": ["r²SCAN single point, 2 runs (8 atoms): 21 s (32 k-points) and 40 s (5×5×5 k-mesh) on 4 vCPUs (Intel Xeon).", "r²SCAN single point with band energies, 2 runs (8 atoms, 32 k-points): 21 s (bands at 4 k-points) and 54 s (bands at 52 k-points) on 4 vCPUs (Intel Xeon).", "HSE06 single point (8 atoms, 4×4×4 k-mesh): 58 s on 16 vCPUs (Intel Xeon).", "r²SCAN+SOC single point with band energies (8 atoms, 32 k-points, with a search for the band edges over many further k-points): 4.3 min on 16 vCPUs (Intel Xeon).", "r²SCAN+SOC single point with independent-particle optics (8 atoms, 105 k-points, 2,835-point k-mesh for the optics, 118 empty bands): 35 min on 32 vCPUs (Intel Xeon).", "r²SCAN single point with independent-particle optics (8 atoms, 105 k-points, 2,835-point k-mesh for the optics, 59 empty bands): 9.7 min on 16 vCPUs (Intel Xeon).", "r²SCAN single point with independent-particle optics (8 atoms, 4×4×4 k-mesh, 59 empty bands, k·p interpolation between the k-points): 6.1 min on 4 vCPUs (Intel Xeon).", "Together these used 23 vCPU-hours."]}}